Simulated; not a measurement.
{"formula": "Tl3YBi2S6", "space_group": "C2/m", "property": "relaxed structure and formation energy", "method": {"name": "r²SCAN+rVV10", "program": "dft"}, "notes": ["A learned potential took the relaxation's first steps, and DFT finished it. No distortion of lower symmetry was looked for, except any that an order of spins or orbitals brings, so the crystal may be unstable against one.", "The values with spin–orbit coupling rest on a further run, with no atom moved. All the others leave it out. In our tests on four compounds of Pb, formation energies lay 0.12 eV per atom below measured enthalpies on average without the coupling, and 0.03 below with it.", "The hull is built from a list of measured and predicted phases of these elements, in the same method. Most of those were relaxed by a learned potential and then loosely by DFT, which in a few left the potential's cell as it was.", "In our tests the cohesive energies of 22 transition metals missed by 0.4 eV per atom on average, and a compound carries its elements' errors in proportion.", "Without spin–orbit coupling, which lowers free atoms of Tl, Pb, Bi and Po, the cohesive energy is too high.", "A label such as Tl1 counts that element's sites, in the structure's order.", "Our list of phases has no other structure of this formula, so none was compared.", "Without spin–orbit coupling, the gap in r²SCAN+rVV10 of a compound of Pb, Bi or Po can be far wider than the real one, as it is in PbTe and Bi₂Te₃.", "With spin–orbit coupling a gap in r²SCAN+rVV10 is usually too narrow, so it needn't be nearer the real one than the gap without."], "structure": {"cell": {"a": 7.045, "b": 12.206, "c": 7.747, "beta": 107.63}, "sites": [["Tl", "2a", 0, 0, 0], ["Tl", "4g", 0, 0.3327, 0], ["Y", "2d", 0, 0.5, 0.5], ["Bi", "4h", 0, 0.1665, 0.5], ["S", "4i", 0.2437, 0, 0.7078], ["S", "8j", 0.2315, 0.3372, 0.7071]], "relaxed_in": "r²SCAN+rVV10", "before_relaxation": {"source": "a calculated one from the Alexandria database", "space_group": "C2/m", "cell": {"a": 7.132, "b": 12.352, "c": 7.829, "beta": 107.68}, "sites": [["Tl", "2a", 0, 0, 0], ["Tl", "4g", 0, 0.3329, 0], ["Y", "2d", 0, 0.5, 0.5], ["Bi", "4h", 0, 0.1666, 0.5], ["S", "4i", 0.2431, 0, 0.7053], ["S", "8j", 0.231, 0.3373, 0.7051]]}}, "values": {"formation_energy_eV_per_atom": -0.914, "energy_above_hull_meV_per_atom": 0, "cohesive_energy_eV_per_atom": 3.83, "band_gap_eV": 1.19, "gap_is_direct": false, "least_direct_gap_eV": 1.63, "density_g_per_cm3": 6.86, "volume_Å3_per_atom": 26.45, "magnetic_order": "none", "formation_energy_with_spin_orbit_eV_per_atom": -0.819, "band_gap_with_spin_orbit_eV": 0.86, "least_direct_gap_with_spin_orbit_eV": 1.26, "dimensions_of_bonding": 3, "is_polar": false, "nearest_neighbours_Å": {"Y–S": 2.76, "Bi–S": 2.83, "Tl–S": 3.17}, "neighbours": {"Tl1": "6 S (4 at 3.17 and 2 at 3.23 Å) [TlS₆ octahedron, angles 78 to 102°]", "Tl2": "6 S (2 at 3.17, 2 at 3.18 and 2 at 3.23 Å) [TlS₆ octahedron, angles 77 to 101°]", "Y": "6 S at 2.76 Å [YS₆ octahedron]", "Bi": "6 S at 2.83 Å [BiS₆ octahedron, angles 85 to 93°]", "S1": "1 Y at 2.76 Å, 2 Bi at 2.83 Å and 3 Tl (2 at 3.18 and 1 at 3.23 Å)", "S2": "1 Y at 2.76 Å, 2 Bi at 2.83 Å and 3 Tl (2 at 3.17 and 1 at 3.23 Å)"}, "lowest_mixture_of_other_formulas": [{"formula": "TlBiS2", "space_group": "R-3m", "share_of_atoms": 0.667, "formation_energy_eV_per_atom": -0.502, "structure_is_from": "the Materials Project"}, {"formula": "TlYS2", "space_group": "R-3m", "share_of_atoms": 0.333, "formation_energy_eV_per_atom": -1.736, "structure_is_from": "the Materials Project"}], "energy_above_that_mixture_meV_per_atom": -1}, "notes_on_the_results": {"notes": ["Through its 6 S, each Tl shares edges with 6 Tl, 2 Y and 4 Bi, and corners with 2 Y and 4 Bi. Through its 6 S, Y shares edges with 6 Tl and 6 Bi, and corners with 6 Tl. Through its 6 S, Bi shares edges with 6 Tl, 3 Y and 3 Bi, and corners with 6 Tl.", "The formation energy is relative to hcp Tl, hcp Y (ferromagnetic in r²SCAN+rVV10, unlike the real metal; the moments lower that metal by about 40 meV per Y atom), rhombohedral Bi and orthorhombic S₈.", "No moments survive from a start with parallel spins.", "The band gap is indirect, from the zone-boundary point k = (0, 0, 0.5) to the zone-boundary point k = (0, 1, 0). The least direct gap lies at the zone-boundary point k = (0, 1, 0). Here k is in the reciprocal axes of the conventional cell."], "on_the_method": {"known_error": "On compounds with a large volume per atom in our tests, it missed measured formation enthalpies by 0.06 eV per atom and volumes by 1.7% on average. Its competing phases and elements may have used any of our builds. Put on one zero, their energies agreed within 0.13 meV per atom in nine of ten, but about one magnetic run in fifty ended in another state."}}, "run_times": {"relaxation_and_ground_state": ["The learned potential PET-MAD, first guess at the structure, which DFT may not use (12 atoms): 11 s on 4 vCPUs (AMD EPYC).", "r²SCAN+rVV10 single point, 2 runs (12 atoms): 4 s (3×3×3 k-mesh) and 8 s (30 k-points, spin-polarised) on 4 vCPUs (AMD EPYC).", "r²SCAN+rVV10 relaxation, 2 runs (12 atoms): 13 s (30 k-points, 6 steps) and 15 s (135 k-points, 4 steps) on 16 vCPUs (Intel Xeon).", "r²SCAN+rVV10 single point with band energies, 2 runs (12 atoms, 30 k-points): 7 s (bands at 77 k-points) and 7 s (bands at 48 k-points) on 16 vCPUs.", "r²SCAN+rVV10+SOC single point with band energies, 2 runs (12 atoms, 3×3×3 k-mesh): 10 s (with a search for the band edges over many further k-points) and 12 s (bands at 10 k-points) on 16 vCPUs.", "Together these used 19 vCPU-minutes."]}}